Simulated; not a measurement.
{"formula": "C14H10Cl2O2", "space_group": "P-1", "property": "Bader charges", "method": {"name": "r²SCAN+rVV10, with Bader's analysis of the density", "program": "our DFT code", "known_error": "In our tests on over 100 crystals, our DFT code's and VASP's mean charges of an element differed by 0.01 e in the median, and by about 0.3 e at most, in perchlorates, where our DFT code's match a calculation with all the electrons."}, "notes": ["Sites are numbered by element in the order of the structure's list, and are given only where an element's atoms differ by 0.05 e or more.", "A Bader charge is not an oxidation state: in a salt it's usually smaller, and in an alloy it also counts how the atoms share the space.", "Our own script averages the atoms' charges, and gives any maximum of the density on a bond between two like atoms of a non-metal or metalloid to those atoms.", "The remaining notes are on the crystal's structure and ground state.", "In a crystal of molecules, the gap in r²SCAN+rVV10 was typically 35 to 45% narrower than by G₀W₀ in our tests."], "values": {"mean_charges_e": {"C": 0.07, "H": 0.18, "O": -1.13, "Cl": -0.25}, "charges_of_unlike_sites_e": {"C1": 0.0, "C2": 0.01, "C3": 0.01, "C4": 0.04, "C5": 0.0, "C6": 0.48, "C7": 0.03, "C8": -0.02, "C9": -0.03, "C10": -0.01, "C11": -0.02, "C12": -0.02, "C13": 0.49, "C14": -0.02, "H1": 0.08, "H2": 0.6, "H3": 0.09, "H4": 0.08, "H5": 0.09, "H6": 0.61, "H7": 0.07, "H8": 0.08, "H9": 0.04, "H10": 0.08}, "mean_basin_volumes_Å3": {"C": 9.8, "H": 5.4, "O": 14.9, "Cl": 30.4}}, "structure": {"cell": {"a": 7.103, "b": 7.721, "c": 10.701, "alpha": 94.88, "beta": 102.61, "gamma": 91.3}, "sites": [["C", "2i", 0.0094, 0.1669, 0.2084], ["C", "2i", 0.0359, 0.1044, 0.6901], ["C", "2i", 0.0246, 0.4704, 0.1655], ["C", "2i", 0.0234, 0.7989, 0.4145], ["C", "2i", 0.1078, 0.2998, 0.5389], ["C", "2i", 0.1008, 0.0037, 0.2558], ["C", "2i", 0.113, 0.3234, 0.2128], ["C", "2i", 0.1716, 0.5394, 0.8903], ["C", "2i", 0.1877, 0.8402, 0.8497], ["C", "2i", 0.2327, 0.1125, 0.7494], ["C", "2i", 0.2779, 0.6951, 0.899], ["C", "2i", 0.3018, 0.3053, 0.5993], ["C", "2i", 0.2926, 0.0147, 0.866], ["C", "2i", 0.365, 0.2123, 0.7052], ["H", "2i", 0.0569, 0.3718, 0.4565], ["H", "2i", 0.0388, 0.8623, 0.0908], ["H", "2i", 0.1102, 0.5899, 0.1713], ["H", "2i", 0.234, 0.0356, 0.3274], ["H", "2i", 0.2395, 0.425, 0.9285], ["H", "2i", 0.2362, 0.0457, 0.0407], ["H", "2i", 0.4035, 0.383, 0.5633], ["H", "2i", 0.4308, 0.7049, 0.9437], ["H", "2i", 0.4489, -0.0004, 0.887], ["H", "2i", 0.5167, 0.2163, 0.7529], ["O", "2i", 0.16, 0.9028, 0.1503], ["O", "2i", 0.2407, 0.1206, 0.9715], ["Cl", "2i", 0.2662, 0.7964, 0.4899], ["Cl", "2i", 0.361, 0.3381, 0.2758]], "relaxed_in": "r²SCAN+rVV10", "starting_structure": "a measured one from the Crystallography Open Database"}, "ground_state": {"method": "r²SCAN+rVV10", "program": "our DFT code", "energy_above_hull_meV_per_atom": 224, "magnetic_order": "none"}, "notes_on_the_results": {"notes": ["The remaining notes are on the crystal's structure and ground state.", "Its volume ends 6% smaller than in the measured structure from which it began. The calculation leaves out thermal and zero-point expansion."]}, "run_times": {"this_property": ["Our DFT code, r²SCAN+rVV10 single point with Bader charges (56 atoms, 72 k-points): 38 s on 16 vCPUs (AMD EPYC)."]}}